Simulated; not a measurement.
{"formula": "YRh2Ge", "space_group": "P6_3/mmc", "property": "relaxed structure and formation energy", "method": {"name": "r²SCAN", "program": "dft", "known_error": "On alloys and other crystals with few anions or none in our tests, it missed measured formation enthalpies by 0.05 eV per atom and volumes by 1.5% on average. Its competing phases and elements may have used any of our builds. Put on one zero, their energies agreed within 0.13 meV per atom in nine of ten, but about one magnetic run in fifty ended in another state."}, "notes": ["A learned potential took the relaxation's first steps, and DFT finished it. No distortion of lower symmetry was looked for, except any that an order of spins or orbitals brings, so the crystal may be unstable against one.", "The hull is built from a list of measured and predicted phases of these elements, in the same method. Most of those were relaxed by a learned potential and then loosely by DFT, which in a few left the potential's cell as it was.", "In our tests the cohesive energies of 22 transition metals missed by 0.4 eV per atom on average, and a compound carries its elements' errors in proportion.", "The states at the Fermi level are averaged over about 0.1 eV.", "A label such as Y1 counts that element's sites, in the structure's order.", "The formation energy is relative to hcp Y (ferromagnetic in r²SCAN, unlike the real metal; the moments lower that metal by about 40 meV per Y atom), fcc Rh and diamond Ge.", "Our list of phases has no other structure of this formula, so none was compared.", "The relaxed crystal is itself among the listed phases, one from the Materials Project."], "values": {"formation_energy_eV_per_atom": -0.926, "energy_above_hull_meV_per_atom": 0, "cohesive_energy_eV_per_atom": 5.65, "band_gap_eV": 0.0, "states_at_fermi_level_per_eV_per_atom": 0.31, "unenhanced_sommerfeld_coefficient_mJ_per_K2_per_mol_of_atoms": 0.73, "density_g_per_cm3": 8.9, "volume_Å3_per_atom": 17.14, "magnetic_order": "none", "dimensions_of_bonding": 3, "is_polar": false, "nearest_neighbours_Å": {"Rh–Ge": 2.47, "Y–Rh": 3.03, "Y–Ge": 3.2}, "neighbours": {"Y1": "6 Ge at 3.20 Å, 2 Y at 3.29 Å and 12 Rh at 3.35 Å", "Y2": "9 Rh (3 at 3.03 and 6 at 3.10 Å), 3 Ge at 3.25 Å and 4 Y (1 at 3.29 and 3 at 3.41 Å)", "Rh": "3 Ge (1 at 2.47, 1 at 2.48 and 1 at 2.56 Å), 4 Rh (2 at 2.75 and 2 at 2.78 Å) and 5 Y (1 at 3.03, 2 at 3.10 and 2 at 3.35 Å)", "Ge1": "6 Rh at 2.56 Å and 6 Y at 3.25 Å [icosahedron]", "Ge2": "6 Rh at 2.48 Å, 3 Ge at 3.20 Å and 3 Y at 3.20 Å", "Ge3": "6 Rh at 2.47 Å, 3 Y at 3.20 Å and 3 Ge at 3.20 Å"}, "lowest_mixture_of_other_formulas": [{"formula": "Y4Rh7Ge6", "space_group": "Im-3m", "share_of_atoms": 0.425, "formation_energy_eV_per_atom": -1.001, "structure_is_by_analogy": true}, {"formula": "Y3Rh7Ge4", "space_group": "C2/m", "share_of_atoms": 0.35, "formation_energy_eV_per_atom": -0.919, "structure_is_from": "Alexandria"}, {"formula": "YRh2", "space_group": "Fd-3m", "share_of_atoms": 0.225, "formation_energy_eV_per_atom": -0.774, "structure_is_from": "the Materials Project"}], "energy_above_that_mixture_meV_per_atom": -4}, "structure": {"cell": {"a": 5.535, "c": 15.506}, "sites": [["Y", "2c", "1/3", "2/3", 0.25], ["Y", "4f", "1/3", "2/3", 0.038], ["Rh", "12k", 0.1676, 0.3352, 0.6283], ["Ge", "2a", 0, 0, 0], ["Ge", "2b", 0, 0, 0.25], ["Ge", "2d", "1/3", "2/3", 0.75]], "relaxed_in": "r²SCAN", "before_relaxation": {"source": "a calculated one from the Materials Project", "space_group": "P6_3/mmc", "cell": {"a": 5.544, "c": 15.495}, "sites": [["Y", "2c", "1/3", "2/3", 0.25], ["Y", "4f", "1/3", "2/3", 0.0382], ["Rh", "12k", 0.1677, 0.3354, 0.6282], ["Ge", "2a", 0, 0, 0], ["Ge", "2b", 0, 0, 0.25], ["Ge", "2d", "1/3", "2/3", 0.75]]}}, "notes_on_the_results": {"notes": ["No lower state came from starting with parallel spins."]}, "run_times": {"relaxation_and_ground_state": ["The learned potential PET-MAD, first guess at the structure, which DFT may not use (24 atoms): 9 s on 4 vCPUs (AMD EPYC).", "r²SCAN single point, 2 runs (24 atoms): 31 s (147 k-points, light settings) and 58 s (32 k-points, spin-polarised) on 4 vCPUs (Intel Xeon).", "r²SCAN single point, 3 runs (24 atoms): from 10 s (147 k-points, spin-polarised, light settings) to 27 s (324 k-points) on 16 vCPUs, summing to 61 s.", "r²SCAN relaxation (24 atoms, 147 k-points, 5 steps): 11 s on 16 vCPUs (Intel Xeon).", "r²SCAN single point with band energies (24 atoms, 147 k-points, bands at 71 k-points): 29 s on 16 vCPUs (AMD EPYC).", "Together these used 33 vCPU-minutes."]}}